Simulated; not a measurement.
{"formula": "HgZnS2", "space_group": "Cm", "property": "surface energy and band edges", "of": {"face": "(2 0 -1)", "terminations": ["S, with Zn at 0.18 Å beneath it as cut", "Hg, with S at 0.34 Å beneath it as cut"]}, "method": {"name": "r²SCAN on a slab", "program": "dft"}, "notes": ["The cut breaks 5.7 Hg–S (2.55 Å) and 2.9 Zn–S (2.33 Å) bonds per nm², for the two new faces together.", "The slab's two sides differ, so its energy and stress are their means, and any pair of numbers is in the order of the terminations.", "The slab is bare and stoichiometric. A learned potential (PET-OMat) chose its cut.", "The values leave out spin–orbit coupling."], "caution": "Some of these results are doubtful; see the notes after them.", "values": {"mean_surface_energy_J_per_m2": null, "ionisation_energy_eV": null, "electron_affinity_eV": null}, "structure": {"cell": {"a": 13.21, "b": 3.96, "c": 6.98, "beta": 99.4}, "sites": [["Hg", "2a", 0, 0, 0], ["Hg", "2a", 0.2428, 0, 0.7271], ["Zn", "2a", 0.4916, 0, 0.4785], ["Zn", "2a", 0.7483, 0, 0.2392], ["S", "2a", 0.1968, 0, 0.0686], ["S", "2a", 0.4386, 0, 0.7799], ["S", "2a", 0.6703, 0, 0.5165], ["S", "2a", 0.9279, 0, 0.317]], "relaxed_in": "r²SCAN", "starting_structure": "a calculated one from the Alexandria database", "slab": {"atoms": 32, "thickness_A": 20.7, "surface_cell": {"a": 3.96, "b": 9.01, "gamma": 77.3}}}, "ground_state": {"method": "r²SCAN", "program": "dft", "energy_above_hull_meV_per_atom": 29, "magnetic_order": "none"}, "notes_on_the_results": {"notes": ["As cut, the slab seems to have an electric field inside, from a polar cut or from charge that passes between its sides, and it wasn't relaxed. Another termination of this face needn't have one. Such a field tilts a slab's levels, and makes its energy depend on its thickness. So its figures are unreliable, and none is given as a value.", "The remaining notes are on the crystal's structure and ground state.", "Without spin–orbit coupling, a narrow gap in r²SCAN of a compound of Sb, Te, Hg or Tl can be too wide as well as too narrow."], "on_the_method": {"known_error": "None applies, since it gives no value."}}, "run_times": {"this_property": ["The learned potential PET-OMat, first guess at the structure, which DFT may not use (8 atoms): 7 s on 4 vCPUs (AMD EPYC).", "The learned potential PET-OMat, screening and relaxations of candidate slabs, 5 runs (at most 128 atoms): from 69 s (1 face) to 4.7 min (15 faces) on 16 vCPUs (AMD EPYC), summing to 10 min.", "r²SCAN relaxation in a fixed cell, 4 runs (cell with vacuum): from 32 s (48 atoms, 6 k-points, 4 steps) to 69 s (72 atoms, 8 k-points, 5 steps) on 16 vCPUs (AMD EPYC), summing to 3.4 min.", "r²SCAN single point, 23 runs: from 10 s (8 atoms, 255 k-points) to 2.2 min (48 atoms, 56 k-points, cell with vacuum) on 16 vCPUs (AMD EPYC), summing to 20 min.", "r²SCAN single point, 2 runs (8 atoms): 19 s (320 k-points) and 24 s (224 k-points) on 4 vCPUs (AMD EPYC).", "r²SCAN single point with band energies, 2 runs (72 atoms, cell with vacuum): 2.9 min (15 k-points, bands at 17 k-points) and 3.4 min (16 k-points, bands at 15 k-points) on 16 vCPUs (AMD EPYC).", "r²SCAN single point with band energies, 2 runs (8 atoms, bands at 1 k-point): 10 s (80 k-points) and 10 s (135 k-points) on 4 vCPUs (AMD EPYC).", "HSE06 single point (8 atoms, 80 k-points): 17 s on 16 vCPUs (AMD EPYC).", "HSE06 single point, 2 runs (48 atoms, cell with vacuum): 2.2 min (5 k-points) and 2.8 min (6 k-points) on 16 vCPUs (AMD EPYC).", "Together these used 12 vCPU-hours.", "These runs were for 7 cuts of its faces together."]}}